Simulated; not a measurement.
{"formula": "LiVO2", "space_group": "R-3m", "property": "relaxed structure and ground state", "method": {"name": "PBEsol", "program": "dft", "in_general": "The crystal is relaxed with density functional theory in a plane-wave PAW code, using PBEsol, a GGA functional, with spin. DFT starts from a learned potential's guess (PET-MAD or PET-OMat) where that lies near the starting structure, and from the starting structure too where the guess goes far. A few collinear magnetic orders are tried wherever a moment survives, and the relaxation keeps the starting symmetry unless such an order lowers it. All this is at 0 K, for perfectly ordered crystals, without zero-point energy, spin–orbit coupling, a Hubbard U or long-range dispersion forces.", "caveats": ["The ground state's runs didn't search the filling of the open d or f shell, so a state of lower energy, perhaps with a gap, may have been missed."]}, "structure": {"cell": {"a": 2.803, "c": 14.77}, "sites": [["Li", "3a", 0, 0, 0], ["V", "3b", 0, 0, 0.5], ["O", "6c", 0, 0, 0.2461]], "relaxed_in": "PBEsol", "starting_structure": "a calculated one from the Materials Project", "before_relaxation": {"space_group": "R-3m", "cell": {"a": 2.888, "c": 14.577}, "sites": [["Li", "3a", 0, 0, 0], ["V", "3b", 0, 0, 0.5], ["O", "6c", 0, 0, 0.2451]]}}, "values": {"volume_Å3_per_atom": 8.38, "density_g_per_cm3": 4.45, "formation_energy_eV_per_atom": -2.313, "band_gap_eV": 0.0, "magnetic_order": "antiferromagnetic", "net_spin_moment_μB_per_formula_unit": 0.0, "largest_atomic_spin_moment_μB": 1.01}, "notes_on_the_results": {"notes": ["Relaxed LiVO₂: space group R-3m, 4 atoms in the primitive cell, 8.38 Å³ per atom, 4.45 g/cm³", "Neighbours: Li has 6 O at 2.07 Å [LiO₆ octahedron, angles 85 to 95°]. V has 6 O at 2.00 Å [VO₆ octahedron]. O has 3 V at 2.00 Å and 3 Li at 2.07 Å. The shortest Li–Li distance is 2.80 Å, V–V 2.80 Å and Li–V 2.95 Å.", "Formation energy: −2.313 eV per atom, from bcc Li (space group Im-3m), bcc V (space group Im-3m) and O₂ molecules.", "Magnetism: antiferromagnetic, with no net moment. Spins are opposed in 2/3 of the V–V pairs at 2.80 Å. The moments within atomic spheres, whose radii are about 0.4 of each atom's shortest bond and so grow with it, are V ±1.01 μB.", "This is the lowest state found from seven collinear starts. On the structure relaxed from parallel spins, rougher runs with fewer k-points give the states these energies in meV per V, by the share of V–V pairs that are opposed: 2/3 at 2.76 Å and 1/3 at 5.21 Å (0.6 μB on V), −4.0; this order (2/3 at 2.76 Å and half at 5.21 Å), −4.0; 2/3 at 2.76 Å and 2/3 at 5.21 Å (0.6 μB on V), −3.8; none at 2.76 Å and all at 5.21 Å (0.2 μB on V), −0.2; parallel (0.1 μB on V), 0. With each relaxed and with the full k-points, this state lies 15.5 meV per V below the state without moments. The list leaves out the state without moments, which lies at +0.8.", "This order strains the crystal by up to 0.8% and shifts atoms by up to 0.02 Å, which is averaged out in the structure above. Before that averaging, V has 6 O (4 at 1.99 and 2 at 2.02 Å).", "Band gap (PBEsol): none, so it is a metal. The density of states at the Fermi level, averaged over about 0.1 eV, is 0.55 per eV per atom."]}, "run_times": {"this_calculation": ["PBEsol single point, 11 runs: from 3 s (4 atoms, 256 k-points, spin-polarised) to 9 s (16 atoms, 196 k-points, spin-polarised, light settings) on 4 vCPUs (AMD EPYC), summing to 50 s.", "PBEsol single point, 2 runs (spin-polarised): 12 s (8 atoms, 3,456 k-points) and 44 s (16 atoms, 1,728 k-points) on 16 vCPUs.", "PBEsol relaxation, 5 runs (4 atoms, 1,323 k-points, spin-polarised): from 5 s (2 steps) to 15 s (10 steps) on 4 vCPUs (AMD EPYC), summing to 49 s.", "PBEsol relaxation, 6 runs (spin-polarised): from 10 s (4 atoms, 6,912 k-points, 6 steps) to 20 s (16 atoms, 320 k-points, 13 steps) on 16 vCPUs, summing to 87 s.", "PBEsol single point with band energies (16 atoms, 1,728 k-points, bands at 477 k-points, spin-polarised): 67 s on 16 vCPUs (Intel Xeon).", "Together these used 63 vCPU-minutes."]}}